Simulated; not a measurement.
{"material": "amorphous Hf₆₉Zr₂₀Al₁₁ oxide", "family": "amorphous high-κ oxides", "design": {"base": "Hf", "second": "Al", "second_percent": 11, "third": "Zr", "third_percent": 20, "fourth": null, "fourth_percent": 0, "nitrogen": 0}, "nominal_atomic_percent": {"Al": 3.74, "Hf": 23.43, "O": 66.04, "Zr": 6.79}, "method": "One cell of this glass, which learned potentials quenched from the melt and DFT then relaxed. One cell's values scatter about the glass's. Springs kept the hot anions from pairing. So fast a quench leaves more disorder than a real glass has, and the composition may really crystallise or unmix. VASP then calculated the cells in r²SCAN+rVV10 at one k-point, without spin. A cell counts as relaxed if no force is over 0.15 eV/Å. A learned potential proposes how the ions follow a strain or a field, and directions in which it slides are pinned. That can leave one cell's modulus a fifth too high. The moduli are Voigt's averages, an upper bound. Neighbours are counted within 1.32 times the cation's usual distance to its three nearest anions, and their means are over the cations. The mean bond length averages each kind of bond's median. The formation energy is from the elements' crystals and molecules, whose runs had their own cutoff and k-meshes, with no correction. The electrons' responses are plain r²SCAN's. The spectrum is of independent electrons on a finer mesh, with the empty bands raised by HSE06's shift. Tauc's line is fitted where α is 30,000 to 200,000 per cm, and no gap is given where it ends well below the cells' lowest transitions. The index is at 633 nm, from ε∞ in a finite field, with that spectrum's dispersion.", "check_against_measurements": {"summary": "Against measurements on dense films and bulk glasses of oxides and oxynitrides, this method's mean error, and its root-mean-square error in a change, were: density 1% low and 5% (45 cases); Young's modulus 18% low and 21% (29 cases); index 1% high and 3% (34 cases); dielectric constant κ 3% low and 37% (76 cases); Tauc gap 13% low and 23% (31 cases, and 1 with no value). Over amorphous materials of all sorts, they were 1% high and 2% for 50 bond lengths, and 1% high and 13% for 53 coordination numbers. No formation energy or thermal conductivity was compared.", "properties": {"density": {"bar": "met", "least_change_taken_as_resolved": "12%"}, "Young's modulus": {"bar": "missed, with an error in a change of 21% (23% among films), against a bar of 11% and 64% for predicting no change", "least_change_taken_as_resolved": "26%"}, "refractive index": {"bar": "missed, with an error in a change of 4.1% among films, against a bar of 3.5% and 19% for predicting no change", "least_change_taken_as_resolved": "7%"}, "dielectric constant κ": {"bar": "missed, with an error in a change of 37% (45% among films), against a bar of 15% and 90% for predicting no change", "least_change_taken_as_resolved": "57%"}, "Tauc gap": {"bar": "missed, with an error in a change of 23%, against a bar of 9% and 39% for predicting no change", "least_change_taken_as_resolved": "26%"}, "mean bond length": {"bar": "missed, with an error in a change of 2.7% among films, against a bar of 2% and 22% for predicting no change", "least_change_taken_as_resolved": "4%"}, "mean coordination number": {"bar": "missed, with an error in a change of 13% (15% among films), against a bar of 10% and 69% for predicting no change", "least_change_taken_as_resolved": "17%"}}}, "atoms_in_the_cell": {"Al": 4, "Hf": 23, "O": 66, "Zr": 7}, "density_g_per_cm3": 7.928, "youngs_modulus_gpa": 140.97, "mean_coordination": 6.176, "mean_bond_length_angstrom": 2.076, "formation_energy_ev_per_atom": -3.663, "static_dielectric_constant": 18.358, "refractive_index": 2.061, "tauc_gap_ev": 5.345, "bulk_modulus_gpa": 129.777, "shear_modulus_gpa": 53.44, "electronic_dielectric_constant": 4.126, "hse06_gap_between_levels_at_gamma_ev": 5.097, "failures": [], "structure_from_the_learned_potential": {"cubic_cell_side_angstrom": 10.778, "positions_angstrom": {"Al": [[0.841, 4.158, 3.944], [9.099, 2.548, 10.184], [5.859, 2.326, 6.607], [6.255, 3.04, 9.971]], "Hf": [[9.716, 10.24, 1.358], [2.296, 1.308, 3.701], [9.601, 1.689, 4.397], [3.083, 2.363, 8.546], [5.274, 7.277, 7.084], [2.545, 7.303, 4.606], [5.084, 6.388, 10.539], [9.809, 7.012, 3.039], [2.249, 6.197, 8.275], [10.529, 9.503, 5.075], [0.035, 8.798, 8.611], [1.719, 6.371, 1.287], [3.611, 4.531, 5.962], [10.561, 2.767, 7.354], [7.689, 8.43, 9.147], [6.155, 9.339, 1.115], [5.728, 7.085, 3.534], [7.102, 4.743, 7.753], [7.068, 2.002, 2.342], [2.104, 9.833, 0.109], [2.4, 10.271, 6.891], [3.932, 4.221, 2.627], [4.198, 1.341, 0.92]], "O": [[9.411, 7.276, 9.279], [8.529, 5.255, 6.364], [10.332, 6.269, 1.165], [10.602, 3.552, 10.649], [6.168, 0.596, 6.557], [0.131, 3.237, 5.417], [6.839, 6.65, 8.48], [5.807, 8.445, 10.022], [3.03, 3.205, 4.34], [2.005, 9.371, 8.883], [1.782, 8.977, 5.326], [9.973, 9.064, 3.003], [6.636, 2.758, 8.213], [1.317, 5.998, 10.047], [8.734, 0.758, 2.7], [3.719, 0.563, 8.097], [1.571, 5.346, 5.263], [6.268, 9.21, 3.15], [4.186, 10.252, 10.742], [6.103, 0.541, 1.278], [5.16, 5.185, 7.199], [0.005, 4.724, 7.934], [1.794, 4.732, 2.494], [0.422, 2.569, 3.03], [1.207, 7.227, 3.096], [2.789, 2.441, 1.921], [9.018, 9.576, 8.156], [2.258, 1.446, 10.378], [1.434, 1.686, 7.575], [8.915, 10.632, 5.43], [6.535, 8.888, 7.505], [7.872, 6.668, 3.316], [0.565, 0.525, 4.488], [8.322, 3.145, 3.542], [10.016, 7.544, 5.167], [8.886, 2.143, 6.285], [0.692, 7.204, 7.462], [2.573, 8.12, 0.861], [3.931, 6.922, 9.005], [0.35, 10.025, 7.011], [10.051, 5.21, 4.032], [8.556, 4.286, 9.275], [6.569, 3.703, 5.783], [4.096, 9.073, 7.06], [6.965, 10.772, 9.138], [3.294, 0.459, 5.278], [5.98, 4.914, 3.229], [6.085, 1.312, 3.956], [3.911, 5.762, 4.063], [1.14, 0.162, 1.69], [9.366, 1.699, 8.644], [4.652, 2.323, 9.955], [0.067, 9.356, 10.601], [5.668, 7.309, 1.472], [3.686, 5.486, 0.973], [2.614, 4.305, 7.842], [7.561, 2.582, 0.294], [4.198, 8.348, 4.197], [9.909, 1.24, 0.404], [8.084, 9.206, 0.522], [5.268, 2.92, 1.748], [3.288, 6.631, 6.472], [5.973, 4.752, 9.988], [6.283, 6.814, 5.439], [4.175, 2.731, 6.789], [3.803, 0.231, 2.784]], "Zr": [[7.631, 4.821, 4.423], [8.11, 0.481, 7.371], [10.066, 5.47, 9.947], [5.07, 10.473, 4.357], [0.858, 2.182, 0.998], [10.463, 5.809, 6.118], [5.189, 10.099, 8.608]]}}, "structure_relaxed_by_dft": {"cubic_cell_side_angstrom": 10.736, "positions_angstrom": {"Al": [[0.855, 4.146, 3.943], [9.098, 2.52, 10.138], [5.821, 2.285, 6.491], [6.244, 2.947, 9.881]], "Hf": [[9.62, 10.209, 1.368], [2.286, 1.266, 3.675], [9.557, 1.714, 4.406], [3.061, 2.345, 8.51], [5.257, 7.232, 7.027], [2.551, 7.291, 4.6], [5.105, 6.32, 10.457], [9.783, 6.99, 3.012], [2.211, 6.161, 8.216], [10.457, 9.476, 5.057], [0.025, 8.788, 8.596], [1.737, 6.352, 1.275], [3.608, 4.495, 5.932], [10.466, 2.812, 7.379], [7.648, 8.396, 9.12], [6.06, 9.304, 1.11], [5.722, 7.071, 3.517], [7.059, 4.686, 7.71], [7.05, 2.053, 2.324], [2.07, 9.822, 0.15], [2.374, 10.222, 6.862], [3.927, 4.21, 2.594], [4.206, 1.332, 0.933]], "O": [[9.37, 7.258, 9.26], [8.527, 5.207, 6.369], [10.295, 6.231, 1.157], [10.61, 3.532, 10.569], [6.123, 0.555, 6.402], [0.111, 3.277, 5.442], [6.811, 6.606, 8.446], [5.77, 8.363, 9.995], [3.005, 3.205, 4.319], [1.989, 9.358, 8.884], [1.75, 8.959, 5.28], [9.943, 9.042, 2.989], [6.627, 2.66, 8.118], [1.308, 6.045, 10.006], [8.686, 0.772, 2.709], [3.689, 0.556, 8.043], [1.582, 5.344, 5.233], [6.248, 9.173, 3.138], [4.194, 10.183, 10.72], [6.107, 0.551, 1.289], [5.132, 5.157, 7.171], [0.102, 4.787, 7.917], [1.779, 4.704, 2.469], [0.422, 2.569, 3.052], [1.209, 7.191, 3.089], [2.805, 2.438, 1.926], [8.959, 9.552, 8.14], [2.263, 1.394, 10.37], [1.376, 1.72, 7.581], [8.858, 10.611, 5.424], [6.485, 8.847, 7.477], [7.838, 6.655, 3.258], [0.555, 0.539, 4.505], [8.298, 3.155, 3.543], [9.928, 7.523, 5.139], [8.82, 2.169, 6.283], [0.686, 7.231, 7.411], [2.583, 8.116, 0.91], [3.911, 6.843, 8.971], [0.338, 9.989, 6.995], [10.012, 5.2, 4.007], [8.602, 4.189, 9.148], [6.517, 3.704, 5.737], [4.03, 8.998, 7.08], [6.867, 10.736, 9.099], [3.286, 0.445, 5.256], [5.966, 4.869, 3.19], [6.011, 1.394, 3.916], [3.911, 5.777, 4.004], [1.149, 0.196, 1.753], [9.339, 1.627, 8.625], [4.634, 2.276, 9.89], [0.059, 9.334, 10.606], [5.608, 7.254, 1.468], [3.669, 5.43, 0.914], [2.639, 4.274, 7.826], [7.554, 2.565, 0.269], [4.248, 8.332, 4.316], [9.892, 1.248, 0.429], [8.012, 9.183, 0.513], [5.263, 2.94, 1.675], [3.276, 6.591, 6.445], [6.0, 4.671, 9.864], [6.322, 6.706, 5.411], [4.153, 2.699, 6.748], [3.805, 0.207, 2.765]], "Zr": [[7.611, 4.849, 4.413], [8.037, 0.49, 7.349], [10.043, 5.455, 9.906], [5.1, 10.456, 4.4], [0.878, 2.198, 1.024], [10.428, 5.808, 6.087], [5.094, 10.005, 8.623]]}}, "run_times": ["melt and quench on the learned potential PET-MAD-S 1.6 (with VASP's single points, to correct its pressure), 6 runs (98 to 103 atoms): 6,088 to 7,564 s each on 4 vCPUs (AMD EPYC).", "r²SCAN+rVV10 relaxation in VASP, 6 runs (98 to 103 atoms): 342 to 672 s each on 16 vCPUs (AMD EPYC, Intel Xeon).", "r²SCAN response to a field in VASP, 4 runs (100 to 103 atoms): 1,540 to 9,271 s each on 16 vCPUs (AMD EPYC).", "r²SCAN+rVV10 force constants in VASP, 4 runs (100 to 103 atoms): 539 to 664 s each on 16 vCPUs (AMD EPYC).", "r²SCAN+rVV10 elastic constants in VASP, 6 runs (98 to 103 atoms): 966 to 1,220 s each on 16 vCPUs (AMD EPYC, Intel Xeon).", "HSE06 levels in VASP, 4 runs (100 to 103 atoms): 178 to 291 s each on 16 vCPUs (AMD EPYC).", "r²SCAN optical spectrum in VASP, 4 runs (100 to 103 atoms): 516 to 1,217 s each on 16 vCPUs (AMD EPYC)."]}